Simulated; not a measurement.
{"formula": "YSbS3", "space_group": "P2_1/m", "property": "point defect", "of": {"defect": "N on S's site", "site": ["S", "2e", 0.462, 0.25, 0.3345]}, "method": {"name": "r²SCAN+rVV10 supercell at one k-point, searched from several starting structures in PBEsol, corrected for its size, and set against HSE06's band edges", "program": "VASP 6.6.1, with our DFT code for the band edges and the permittivity, and pydefect 0.10.1 for the correction", "known_error": "Twenty-four acceptors' levels were 0.26 eV from measured ones on average, and mostly too deep; formation energies were 0.5 eV off for Schottky and Frenkel pairs, nearly all in halides, and a like calculation of neutral oxygen vacancies was 0.8 eV off."}, "notes": ["Charges from +3 to −1 were calculated, in a supercell of 50 atoms whose images lie 11.0 Å apart. There, at one mean-value k-point, away from Γ, VASP relaxed 18 defect structures with PBEsol, and then, with r²SCAN+rVV10, the best at each charge that the defect held. A relaxation stops, often at its first step in the second functional, once it is predicted to gain under 4 meV more in the first or 8 meV in the second, and that gain is counted. One that runs out of steps may have up to 50 meV left. The size correction (after Kumagai and Oba) uses a static permittivity of 14 to 41 by axis. Of three sites it is on the one that is lowest at a charge of −1, by 0.06 and 0.38 eV in PBEsol. Its other charges were started only there, and on another site its levels may differ.", "N₂ is taken as no richer than at 1000 K and 1 bar, and all else is at 0 K.", "The remaining notes are on the crystal's structure and ground state.", "Without spin–orbit coupling, a narrow gap in r²SCAN+rVV10 of a compound of Sb, Te, Hg or Tl can be too wide as well as too narrow."], "caution": "Some of these results are doubtful; see the notes after them.", "structure": {"cell": {"a": 7.529, "b": 3.992, "c": 7.664, "beta": 94.54}, "sites": [["Y", "2e", 0.0853, 0.25, 0.241], ["Sb", "2e", 0.4096, 0.25, 0.8234], ["S", "2e", 0.1298, 0.25, 0.6258], ["S", "2e", 0.462, 0.25, 0.3345], ["S", "2e", 0.8115, 0.25, 0.9727]], "relaxed_in": "r²SCAN+rVV10", "starting_structure": "a calculated one from the Alexandria database"}, "values": {"host_band_gap_eV": 1.38, "stable_charges": [2, 1, -1], "transition_levels": [{"charges": "+2/+1", "above_valence_band_eV": 0.13, "below_conduction_band_eV": 1.25}, {"charges": "+1/-1", "above_valence_band_eV": 0.3, "below_conduction_band_eV": 1.08}], "formation_energy_with_fermi_level_at_valence_band_top_eV": {"+3": 3.3, "+2": 2.35, "+1": 2.48, "-1": 3.08}, "formation_energy_with_fermi_level_in_mid_gap_eV": 2.39, "growth_for_these_energies": {"favours_the_defect": "most", "chemical_potentials_from_elements_at_0_K_eV": {"N": -1.03, "S": -0.53}, "in_equilibrium_with": ["the phases into which the crystal would decompose, in its place", "N₂ gas at 1000 K and 1 bar", "elemental Sb", "solid Sb₂S₃ from the Materials Project"]}, "unpaired_electrons": {"+2": 1, "+1": 0, "-1": 0}}, "ground_state": {"method": "r²SCAN+rVV10", "program": "our DFT code", "energy_above_hull_meV_per_atom": 32, "magnetic_order": "none"}, "notes_on_the_results": {"notes": ["Aligned by the mean electrostatic potential, HSE06's valence-band top lies 0.24 eV below r²SCAN+rVV10's, and its conduction-band bottom 0.18 eV above r²SCAN+rVV10's, whose gap is 0.96 eV with the supercell's settings. These values leave out spin–orbit coupling, which narrows the ground state's gap by 0.02 eV. Unless it is said below, a deep level stays put while those edges move, so its depth changes by that edge's shift.", "The level (+1/−1) takes more than one electron at once (negative U), and there the charge 0 lies 0.28 eV higher by a hydrogen-like estimate.", "At a charge of −1, it has 2 Sb at 2.07 Å and 1 Y at 2.38 Å, where S had 2 Sb at 2.56 Å and 1 Y at 2.87 Å, and lies 0.4 Å off the site. At a charge of +1, it has 1 S at 1.68 Å, 1 Sb at 2.09 Å and 1 Y at 2.47 Å, where S had 2 Sb at 2.56 Å and 1 Y at 2.87 Å (of which 1 Sb is now 4.36 Å away), and lies 1.4 Å off the site, and one S atom has moved 0.7 Å towards the defect's site. At a charge of +2, with one unpaired electron and 81% of the atoms' spin on one N and one S, it has 1 S at 1.60 Å, 1 Sb at 2.17 Å and 1 Y at 2.67 Å, where S had 2 Sb at 2.56 Å and 1 Y at 2.87 Å (of which 1 Sb is now 4.21 Å away), and lies 1.2 Å off the site, and one S atom has moved 0.9 Å towards the defect's site.", "These energies put the crystal 32 meV per atom above its competing phases of other formulas, so it is taken as level with them, which narrows the chemical potentials' range or fixes them.", "That near the valence-band top, and at so high a charge, (+2/+1) may not lie in the gap at all, given the error of the correction for the cell's size.", "At a charge of +3, where it isn't stable, the last carriers may be the band's own, which only so small a cell holds near the defect. The level (+2/+1) lies inside r²SCAN's own valence band, and would leave the gap if it moved with that edge to HSE06's. Only the nearest neighbours are listed, so longer bonds may be left out.", "The remaining notes are on the crystal's structure and ground state.", "The crystal's relaxation moved far from the starting structure.", "The crystal's strongest bonds, judged by their lengths, formed layers before its relaxation, and now form a three-dimensional network."]}, "run_times": {"this_property": ["Our DFT code, r²SCAN single point, 2 runs (10 atoms): 9 s (40 k-points) and 15 s (168 k-points) on 4 vCPUs (AMD EPYC).", "Our DFT code, r²SCAN single point with band energies (10 atoms, 40 k-points, bands at 93 k-points): 6 s on 16 vCPUs (AMD EPYC).", "Our DFT code, r²SCAN single point with band energies (10 atoms, 40 k-points, bands at 11 k-points): 7 s on 4 vCPUs (AMD EPYC).", "Our DFT code, HSE06 single point with band energies (10 atoms, 72 k-points, bands at 1 k-point): 77 s on 16 vCPUs (Intel Xeon).", "Our DFT code, r²SCAN single point with band energies (10 atoms, 96 k-points, bands at 4 k-points): 10 s on 4 vCPUs (Intel Xeon).", "Our DFT code, r²SCAN DFPT Γ-point phonons, permittivity and Born charges with their ground state (10 atoms, 90 k-points, further k-points of its own for the field's response): 66 s on 16 vCPUs (Intel Xeon).", "pydefect, finite-size charge corrections, 20 runs: 2 to 4 s each on 4 vCPUs (Intel Xeon), summing to 44 s.", "Its runs, timed or not, include those on the perfect crystal, and any on an element, but not those behind its hull of competing phases."]}}